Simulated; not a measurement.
{"material": "amorphous Si₅₃H₂₆N₁₁C₁₀ at 2.254 g/cm³", "nominal_atomic_percent": {"C": 10.0, "H": 26.0, "N": 11.0, "Si": 53.0}, "how_its_cells_were_made": "Learned potentials (NEPs) cooled 6 melts of about 120 atoms (starting temperature 3100 to 3600 K) at 6.7 to 31 K/ps, at the stated density. Of several coolings of each, the amorphous one of lowest energy was annealed by the learned potential PET-MAD. The amorphous ones were 5 from NEP89 and 1 from the NEP fitted to PBEsol. VASP, in r²SCAN+rVV10 without spin, then relaxed each glass's atoms at 0 K. Springs hindered gas molecules from forming while it was hot. The density is an input. So fast a quench leaves far more dangling bonds than a real film has, and the composition may really crystallise or unmix.", "caution": "Some of these results are doubtful; see the notes after them.", "cell": "Number 3 of 6. One cell's values scatter about the glass's.", "atoms_in_the_cell": {"C": 12, "H": 31, "N": 13, "Si": 64}, "structure": {"method": "A learned potential's quench, last relaxed in r²SCAN+rVV10 by our DFT code.", "cubic_cell_side_angstrom": 11.666, "positions_angstrom": {"C": [[0.62, 2.37, 10.47], [1.67, 5.02, 9.76], [10.86, 4.33, 8.26], [10.78, 7.07, 9.65], [9.01, 0.05, 3.74], [9.97, 9.26, 5.48], [8.51, 11.48, 6.83], [2.04, 7.92, 8.71], [1.71, 5.5, 6.8], [11.14, 9.63, 7.98], [10.72, 1.08, 8.36], [1.41, 8.21, 5.67]], "H": [[9.73, 9.15, 11.1], [10.29, 11.63, 10.8], [0.4, 9.12, 1.57], [2.37, 9.82, 0.56], [4.15, 8.74, 10.3], [8.4, 7.14, 10.93], [4.86, 11.41, 3.65], [6.31, 8.61, 9.35], [2.35, 7.18, 11.36], [5.62, 10.75, 10.04], [9.03, 2.41, 6.71], [0.09, 0.71, 1.56], [6.76, 10.51, 4.85], [7.22, 3.13, 5.79], [8.03, 8.37, 1.36], [0.66, 5.22, 1.56], [0.74, 2.86, 2.32], [8.25, 3.04, 2.36], [9.27, 11.59, 1.04], [4.02, 6.38, 9.76], [7.45, 9.79, 11.27], [2.67, 10.49, 9.68], [9.05, 2.72, 4.22], [9.18, 4.23, 5.09], [6.26, 9.24, 7.01], [6.0, 11.19, 7.84], [7.66, 10.15, 2.06], [1.35, 11.59, 11.66], [4.2, 9.61, 8.05], [5.78, 9.26, 1.5], [0.55, 9.2, 10.53]], "N": [[4.01, 7.36, 6.39], [1.59, 2.78, 7.74], [10.76, 6.96, 6.92], [7.96, 0.08, 9.59], [8.49, 8.34, 7.89], [10.74, 4.64, 11.31], [11.38, 5.01, 5.1], [9.87, 5.08, 2.53], [0.03, 7.04, 3.25], [10.59, 7.13, 0.83], [9.84, 8.99, 2.91], [9.29, 2.38, 10.58], [10.9, 1.32, 5.37]], "Si": [[1.96, 11.47, 6.81], [9.34, 9.76, 7.19], [2.17, 3.48, 10.74], [9.85, 1.17, 6.76], [6.02, 2.51, 8.99], [5.36, 6.44, 7.09], [3.39, 7.8, 2.84], [9.13, 8.07, 4.28], [11.21, 2.05, 1.94], [2.35, 7.25, 6.95], [8.19, 11.52, 2.07], [1.46, 0.64, 10.37], [6.59, 5.98, 5.25], [4.71, 4.24, 7.82], [2.39, 9.78, 5.28], [2.97, 1.64, 7.67], [6.86, 11.06, 10.8], [7.16, 0.42, 8.07], [4.32, 0.08, 2.28], [11.44, 5.31, 9.82], [0.96, 1.04, 5.12], [3.67, 1.81, 9.86], [6.61, 8.01, 1.64], [11.51, 5.41, 6.8], [7.73, 11.61, 5.12], [5.79, 6.66, 11.59], [9.57, 7.0, 8.2], [2.41, 2.84, 4.67], [2.32, 4.37, 8.09], [10.92, 5.48, 1.16], [8.11, 4.52, 6.06], [6.72, 8.01, 4.08], [7.98, 3.48, 10.05], [2.57, 6.62, 9.99], [0.28, 8.47, 9.25], [5.78, 3.0, 0.74], [10.34, 10.3, 3.94], [3.52, 3.8, 1.0], [6.74, 8.22, 8.0], [9.98, 1.63, 3.9], [6.28, 0.73, 1.0], [0.08, 2.65, 8.62], [1.12, 10.86, 3.59], [8.97, 4.68, 8.24], [7.2, 4.78, 0.15], [3.41, 2.24, 2.7], [8.23, 4.53, 2.2], [10.47, 5.97, 3.94], [2.75, 10.0, 1.99], [10.74, 2.9, 11.42], [4.38, 8.39, 4.95], [1.55, 7.13, 4.06], [9.79, 7.67, 11.08], [6.31, 1.9, 5.08], [0.3, 11.3, 8.38], [11.4, 8.51, 6.39], [3.31, 9.24, 9.18], [4.31, 2.68, 6.09], [5.6, 2.85, 3.11], [1.53, 5.0, 4.98], [4.45, 5.92, 1.7], [6.08, 5.06, 3.23], [9.52, 0.82, 9.85], [11.08, 8.16, 2.09]]}}, "density": {"method": "It's an input.", "g_per_cm3": 2.25}, "pressure": {"method": "The static pressure at that density, in r²SCAN+rVV10 by our DFT code.", "known_error": "It was within 1.5 GPa of VASP's in 19 films. It depends on the quench, and isn't a prediction of a deposited film's stress.", "gpa": -0.2}, "thermal_conductivity": {"method": "Calculated by the harmonic theory of Allen and Feldman, in r²SCAN+rVV10 without spin, by our plane-wave PAW DFT code. That relaxed the cell's atoms again at its volume, to 0.003 eV/Å, and found its force constants by perturbation theory, at 500 eV and the k-point (¼, ¼, ¼). They were interpolated to 4×4×4 wavevectors, with the long-ranged forces of the Born charges. A mode's diffusivity sums its couplings to the others by the heat flux, and we gave that sum's delta function a Gaussian's standard deviation of 1.4 meV, which is four spacings of the lower half of the modes. The modes have Bose–Einstein statistics, and the structure is frozen at every temperature. Anharmonicity, the long free paths of sound waves, any electrons' heat and a film's interfaces are left out.", "known_error": "It failed its check, and can read far too low. For 17 films of silicon nitride, silicon and carbon at room temperature, it gave a median 0.7 of the measured value, and 0.4 to 1.0 for eight in ten. It told them apart no better than one constant does. Hydrogenated silicon came out at a third of the measured value, and a bulk diamond-like carbon at under a tenth. Three carbon films read 0.8 to 1.5 at room temperature, and 0.4 to 0.9 at 100 K.", "cautions": ["Some of these results are doubtful; see the notes after them."], "at_300_k_w_per_m_k": 0.648, "along_x_y_and_z_at_300_k_w_per_m_k": [0.604, 0.678, 0.66], "by_temperature_w_per_m_k": {"100 K": 0.329, "150 K": 0.46, "200 K": 0.546, "250 K": 0.606, "300 K": 0.648, "400 K": 0.701, "500 K": 0.731, "600 K": 0.75}, "notes_on_the_results": {"cautions": ["In this cell, halving or doubling the Gaussian changes the value at 100 K by 11%."]}}, "dielectric_response": {"method": "Perturbation theory in r²SCAN+rVV10 by our DFT code, on a shifted 2×2×2 mesh, with the ions' part from the harmonic modes at Γ. One soft mode can dominate that part in a cell.", "known_error": "These weren't checked against measurements, and defect levels in a quenched cell's gap can inflate them. In 16 cells the electronic constant was a median 7% above that of a method in VASP, and the static one 11%.", "electronic_dielectric_constant": 8.67, "static_dielectric_constant": 11.5, "mean_born_charges_e": {"C": -2.82, "H": -0.57, "N": -3.05, "Si": 1.42}}, "notes_on_the_results": {"caution": ["Some or all of this glass's cells have partly unmixed, into domains about as wide as a cell. So the values can depend on the cell's size, and needn't be a uniform glass's."]}, "run_times": ["r²SCAN+rVV10 relaxation, perturbation theory with a field and Allen–Feldman sums in our DFT code (120 atoms): 936 s on 16 vCPUs (AMD EPYC)."]}